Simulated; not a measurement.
{"formula": "Sc5Si3", "space_group": "P6_3/mcm", "property": "lattice thermal conductivity", "of": {"temperature_K": 600}, "method": {"name": "the phonons' Boltzmann equation with three-phonon, four-phonon and isotope scattering but none by electrons, and wave-like tunnelling between branches, on forces from r²SCAN", "program": "The DFT code, phono3py 4.13 and FourPhonon 1.3, with our own scripts for the force constants", "known_error": "In our test on six metals, against the lattice's part in published calculations that have the electrons' scattering, three came within 15% and three were about 2 to 4 times too high, and four carbides and nitrides that we checked for their high values were 4 to 9 times too high."}, "notes": ["The conductivity is a mean over directions, for the perfect lattice as it is at 0 K, whether or not that survives to this temperature.", "The force constants were fitted to the forces in 54 randomly displaced supercells, without the long-range forces of Born charges, which need a gap.", "In r²SCAN the crystal has no gap, or one of under 0.1 eV. Heat that electrons carry, which is most of a good metal's, is left out, and so is their scattering of phonons. In our test, InAs, InSb and black phosphorus, whose calculated gaps are under 0.1 eV, came within 13% of their measured conductivities. Cu, TiC and θ-TaN came within 15% of the lattice's part in published calculations that have that scattering, but W was 4 times as high. Al was about 2 to 3.5 times as high as published even without it.", "The strongest bonds set the cubic forces' share, which says little of a loosely held atom.", "The carriers' medians are weighted by the heat that each mode carries, and that of the free path needn't be the product of the other two. These medians follow whichever modes still carry the heat, so more scattering can raise them.", "Branches are counted from the lowest at each wavevector.", "The phonons' mesh has 441 wavevectors, and a listed mode's share of the heat is that of all its equivalent wavevectors together. The modes nearest Γ also stand for the longer waves that the mesh misses, so their shares, and those of the lowest frequencies, depend on the mesh.", "Tunnelling between branches is in the conductivity, and is left out of the shares of the heat and of the medians. Tunnelling isn't calculated again for any figure in grains, with one isotope or without four-phonon scattering.", "The grains' walls are taken to scatter every phonon.", "The heat capacity and the diffusivity too are the vibrations' alone.", "The supercells' electrons are smeared by 0.2 eV, which weakens any anomaly that comes from the Fermi surface.", "Wavevectors q are in the reciprocal axes of the conventional cell."], "caution": "The crystal's structure or ground state is in some doubt; see the notes after the results.", "values": {"conductivity_W_per_m_K": 3.2, "conductivity_by_axis_W_per_m_K": {"a": 3.6, "b": 3.6, "c": 2.6}, "isotopically_pure_conductivity_W_per_m_K": 3.2, "conductivity_in_100_nm_grains_W_per_m_K": 2.6, "lattice_thermal_diffusivity_mm2_per_s": 1.6, "isochoric_heat_capacity_MJ_per_m3_K": 2.05, "heat_carriers": {"median_free_path_nm": 20, "median_speed_km_per_s": 4.4, "median_lifetime_ps": 3.9, "percent_of_heat_capacity_that_carries_half_the_heat": 0.74}, "frequency_below_which_heat_is_carried_cm-1": {"50%": 89, "90%": 195}, "percent_of_heat_by_frequency_cm-1": {"0 to 50": 25, "50 to 75": 19, "75 to 100": 16, "100 to 125": 17, "125 to 150": 7, "150 to 175": 4, "175 to 200": 4, "200 to 225": 4, "over 225": 4}, "percent_of_heat_by_branch": {"1": 14, "2": 24, "3": 14, "4": 4, "5": 20, "6": 1, "7 to 48": 22}, "modes_that_carry_the_most_heat": [{"branch": 2, "at": "q = (1/7, 0, 0)", "equivalent_wavevectors": 6, "frequency_cm-1": 35, "speed_km_per_s": 5.0, "lifetime_ps": 22, "percent_of_heat": 6.3}, {"branch": 2, "at": "q = (1/7, 0, 1/9)", "equivalent_wavevectors": 12, "frequency_cm-1": 45, "speed_km_per_s": 4.7, "lifetime_ps": 12, "percent_of_heat": 5.1}, {"branch": 1, "at": "q = (1/7, 0, 0)", "equivalent_wavevectors": 6, "frequency_cm-1": 33, "speed_km_per_s": 4.6, "lifetime_ps": 21, "percent_of_heat": 5.0}, {"branch": 5, "at": "q = (1/7, 0, 1/9)", "equivalent_wavevectors": 12, "frequency_cm-1": 70, "speed_km_per_s": 7.2, "lifetime_ps": 4.5, "percent_of_heat": 4.5}, {"branch": 5, "at": "q = (1/7, 1/7, 1/9)", "equivalent_wavevectors": 12, "frequency_cm-1": 103, "speed_km_per_s": 7.0, "lifetime_ps": 5.0, "percent_of_heat": 3.8}, {"branch": 1, "at": "q = (1/7, 0, 1/9)", "equivalent_wavevectors": 12, "frequency_cm-1": 44, "speed_km_per_s": 4.5, "lifetime_ps": 7.9, "percent_of_heat": 3.1}, {"branch": 5, "at": "q = (1/7, 1/7, 0)", "equivalent_wavevectors": 6, "frequency_cm-1": 96, "speed_km_per_s": 7.4, "lifetime_ps": 6.3, "percent_of_heat": 2.9}, {"branch": 4, "at": "q = (1/7, 0, 0)", "equivalent_wavevectors": 6, "frequency_cm-1": 56, "speed_km_per_s": 7.9, "lifetime_ps": 4.0, "percent_of_heat": 2.9}], "heat_capacity_weighted_anharmonic_linewidth_percent_of_frequency": 2.9, "cubic_forces_at_classical_thermal_displacements_percent_of_harmonic": 20, "four_phonon_percent_of_heat_carrying_phonons_scattering": 13, "tunnelling_percent_of_conductivity": 12}, "structure": {"cell": {"a": 7.888, "c": 5.834}, "sites": [["Sc", "4d", "1/3", "2/3", 0], ["Sc", "6g", 0.242, 0, 0.25], ["Si", "6g", 0.6057, 0, 0.25]], "relaxed_in": "r²SCAN", "starting_structure": "a calculated one from the Materials Project"}, "ground_state": {"method": "r²SCAN", "program": "dft", "energy_above_hull_meV_per_atom": 0, "magnetic_order": "none"}, "notes_on_the_results": {"notes": ["The conductivity would be 20% higher without four-phonon scattering, and unchanged in the relaxation-time approximation.", "Our own correction for the longest sound waves, which phono3py's mesh samples poorly, gives 13% of the conductivity.", "A separate calculation of its harmonic spectrum, by frozen waves, found no imaginary mode at its own wavevectors.", "The remaining notes are on the crystal's structure and ground state.", "Learned potentials relaxed some other structures of this formula and put them higher, and DFT didn't calculate them, so one may still be lower."]}, "run_times": {"this_property": ["Drawing of randomly displaced supercells: 1 s on 4 vCPUs (Intel Xeon).", "r²SCAN single point, 58 runs: from 16 s (48 atoms, 20 k-points) to 2.9 min (64 atoms, 24 k-points) on 16 vCPUs, summing to 65 min.", "phono3py and FourPhonon, phonon Boltzmann transport with three-phonon scattering and randomly sampled four-phonon processes, after a fit of force constants to given forces (16 atoms, 441 three-phonon q-points): 94 s on 16 vCPUs (Intel Xeon).", "Together these used 18 vCPU-hours."]}}